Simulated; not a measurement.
{"formula": "Na2BaAs4", "space_group": "C2/c", "property": "effective masses", "method": {"name": "r²SCAN+rVV10 without spin–orbit coupling or phonons, as the bare bands' conductivity masses, averaged over each edge's carriers at 300 K", "program": "The DFT code and BoltzTraP2 26.3.1"}, "notes": ["A carrier's mass is the harmonic mean over directions.", "The distance to the next band is the least at one k-point, among the states within 0.1 eV of the edge.", "Coordinates of k are in the reciprocal axes of the conventional cell."], "caution": "Some of these results are doubtful; see the notes after them.", "values": {"electron_mass_mₑ": 0.46, "electron_masses_by_direction_mₑ": {"at 21° from [101]": 0.27, "at 27° from c": 0.6, "along b": 0.86}, "electron_density_of_states_mass_mₑ": 0.98, "effective_density_of_conduction_states_at_300_K_per_cm3": 2.4e+19, "conduction_bottom_at": "zone-boundary point k = (0.5, 0.5, −0.5)", "distance_to_the_next_conduction_band_eV": 0.33, "hole_mass_mₑ": 0.39, "hole_masses_by_direction_mₑ": {"at 3° from c": 0.19, "along b": 0.64, "at 3° from the normal to the bc plane": 1.2}, "hole_density_of_states_mass_mₑ": 0.76, "effective_density_of_valence_states_at_300_K_per_cm3": 1.7e+19, "valence_top_at": "near k = (1, 0.41, 0)", "distance_to_the_next_valence_band_eV": 0.3}, "structure": {"cell": {"a": 19.18, "b": 5.71, "c": 6.959, "beta": 105.17}, "sites": [["Na", "8f", 0.1985, 0.0975, 0.1428], ["Ba", "4e", 0, 0.2358, 0.25], ["As", "8f", 0.1001, 0.296, 0.712], ["As", "8f", 0.1661, 0.4159, 0.4737]], "relaxed_in": "r²SCAN+rVV10", "starting_structure": "a calculated one from the Alexandria database"}, "ground_state": {"method": "r²SCAN+rVV10", "program": "dft", "energy_above_hull_meV_per_atom": 56, "magnetic_order": "none"}, "notes_on_the_results": {"notes": ["The gap of these bands, 0.30 eV, is well under HSE06's with spin–orbit coupling, 0.58, so a light band's mass is probably too light.", "The remaining notes are on the crystal's structure and ground state.", "In r²SCAN+rVV10, a gap as narrow as this crystal's is often half the real one, or less."], "on_the_method": {"known_error": "These bands' gap is far from HSE06's, which our tests don't cover, and a light band's mass can then be off by a factor of two or more."}}, "run_times": {"this_property": ["r²SCAN+rVV10 single point with band energies, 6 runs (14 atoms, 72 k-points): from 16 s (bands at 43 k-points) to 41 s (bands at 320 k-points) on 16 vCPUs (Intel Xeon), summing to 2.8 min.", "BoltzTraP2, band interpolation and Boltzmann transport (14 atoms, 5 bands, 798 irreducible k-points): 32 s on 4 vCPUs (AMD EPYC).", "Together these used 47 vCPU-minutes."]}}